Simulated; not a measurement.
{"material": "amorphous Sc₀.₇Zr₀.₃O₁.₆₅ on 4H-SiC", "family": "amorphous insulators on GaN and silicon carbide", "design": {"channel": "4H-SiC", "host": "Sc", "guest": "Zr", "share": 0.3, "nitrogen": 0}, "what": "one cell of amorphous Sc₀.₇Zr₀.₃O₁.₆₅", "formula": "Sc28Zr12O66", "method": "Quenched from the melt with the learned potential PET-MAD, which also gave the vibrations, and relaxed with its cell in r²SCAN (our DFT code). The gap with vibrations is from one snapshot, so its difference from the gap at rest is noisy. A gap is at Γ. It passes over one filled level for every 20 anions, and up to as many empty ones that are spread over fewer than ten atoms. The optical permittivity is from r²SCAN in VASP.", "check_against_measurements": {"summary": "Barriers for holes were compared with 18 photoemission values from three groups, mostly of simple oxides on GaN. A change of insulator within one group's values was 0.63 eV off, against 1.03 eV for predicting no change, but among the metal oxides alone it was hardly better than predicting no change. Barriers for electrons failed the same check (1.6 eV off, no better than no change), and oxynitrides, the interface's own dipole and the other properties are unchecked.", "properties": {"barrier for holes": {"bar": "missed, with an error in a change of 0.63 eV, where 0.5 was allowed and predicting no change gives 1.03", "least_change_taken_as_resolved": "0.65 eV"}}, "failed": {"barrier for electrons": "an error in a change of 1.63 eV, against a bar of 0.50 and 1.60 for predicting no change"}}, "known_limit": "Against 12 measured cases on GaN and SiC, ten of this method's conduction edges were within about 0.8 eV, as often high as low. MgO's was about 3 eV too low, and that of an oxide of Al and Ti 1.5 eV too high. So a change in the barrier for electrons between insulators was no better than predicting none.", "caveats": ["By our own rule, a cell is partly crystallised if its cations' strongest Bragg peak is over half a perfect crystal's. Glassy ones have 0.15 to 0.4 of it, and some lie between.", "The hybrid's gaps of these glasses can miss those of real films by about 2 eV either way. Silica's is 9.9 eV against a measured 8.9 (Afanas'ev and Stesmans, 2000), and MgO's barriers on GaN are 2.3 eV for holes and 0.1 for electrons, against a measured 1.2 and 2.8 (Supardan and colleagues, 2019)."], "quench_ps": 14.1, "partly_crystallised": false, "density_g_cm3": 4.01, "optical_permittivity_zz": 4.078, "gap_ev": {"r2scan": 4.21, "hse06": 5.397, "dielectric_dependent_pbe0": 6.115, "dielectric_dependent_pbe0_with_vibrations": 5.922}, "cations": {"Sc": {"anions_around": 5.75, "median_bond_angstrom": 2.122}, "Zr": {"anions_around": 6.25, "median_bond_angstrom": 2.127}}, "largest_force_left_ev_angstrom": 0.016, "structure_from_learned_potential": {"lattice_angstrom": [[11.198, 0.0, 0.0], [0.0, 11.198, 0.0], [0.0, 0.0, 11.198]], "sites_fractional": [["O", 0.9149, 0.1232, 0.7981], ["Zr", 0.5058, 0.964, 0.7397], ["O", 0.3746, 0.0895, 0.7152], ["O", 0.8466, 0.2046, 0.2599], ["Sc", 0.2915, 0.21, 0.6216], ["Sc", 0.1731, 0.5149, 0.6698], ["Sc", 0.5859, 0.8161, 0.2545], ["Sc", 0.5993, 0.3207, 0.0392], ["Sc", 0.793, 0.9434, 0.5606], ["Sc", 0.6825, 0.1067, 0.2695], ["O", 0.1339, 0.3603, 0.0749], ["O", 0.756, 0.6891, 0.9735], ["O", 0.7541, 0.7741, 0.5047], ["O", 0.818, 0.5844, 0.7774], ["O", 0.2734, 0.1725, 0.0843], ["O", 0.5165, 0.0017, 0.9036], ["O", 0.4447, 0.6579, 0.8928], ["Sc", 0.7761, 0.5454, 0.0981], ["O", 0.6251, 0.9531, 0.3783], ["O", 0.6021, 0.5182, 0.073], ["O", 0.2038, 0.6974, 0.3436], ["O", 0.6507, 0.0373, 0.6292], ["O", 0.3456, 0.524, 0.7358], ["Sc", 0.2689, 0.0692, 0.2315], ["O", 0.7777, 0.9961, 0.1589], ["O", 0.2786, 0.2859, 0.3155], ["O", 0.0008, 0.3736, 0.3205], ["O", 0.3499, 0.8664, 0.79], ["O", 0.1318, 0.1832, 0.5296], ["O", 0.9722, 0.201, 0.0382], ["O", 0.7801, 0.9125, 0.905], ["O", 0.1533, 0.0063, 0.9437], ["Sc", 0.569, 0.6919, 0.006], ["Zr", 0.0362, 0.7669, 0.3131], ["Zr", 0.7748, 0.628, 0.3823], ["Zr", 0.1204, 0.8382, 0.0255], ["O", 0.3834, 0.3912, 0.9806], ["O", 0.959, 0.9346, 0.319], ["O", 0.964, 0.9492, 0.0364], ["Zr", 0.965, 0.3595, 0.1416], ["O", 0.786, 0.3612, 0.05], ["Sc", 0.141, 0.3354, 0.4242], ["Zr", 0.9879, 0.2137, 0.6594], ["O", 0.3311, 0.529, 0.2062], ["O", 0.9504, 0.5176, 0.0486], ["O", 0.2781, 0.3848, 0.5611], ["O", 0.5921, 0.6641, 0.367], ["Sc", 0.4518, 0.0057, 0.4337], ["Sc", 0.9522, 0.956, 0.841], ["O", 0.5988, 0.7965, 0.7239], ["Zr", 0.3107, 0.7179, 0.2001], ["Sc", 0.643, 0.2165, 0.5837], ["Sc", 0.2764, 0.8091, 0.473], ["O", 0.5655, 0.3498, 0.664], ["O", 0.4845, 0.4404, 0.4131], ["Sc", 0.1442, 0.1991, 0.9634], ["Zr", 0.074, 0.0234, 0.4402], ["O", 0.6115, 0.1621, 0.1225], ["Sc", 0.2367, 0.0013, 0.7893], ["O", 0.4837, 0.6928, 0.1619], ["O", 0.775, 0.4928, 0.5031], ["Sc", 0.5121, 0.5226, 0.247], ["Zr", 0.8795, 0.474, 0.6475], ["O", 0.025, 0.7673, 0.8726], ["O", 0.6742, 0.2055, 0.9066], ["O", 0.7717, 0.4744, 0.2686], ["Sc", 0.9458, 0.0694, 0.1822], ["Sc", 0.7596, 0.7568, 0.7932], ["O", 0.1632, 0.201, 0.7728], ["O", 0.8776, 0.8561, 0.6944], ["Sc", 0.3108, 0.5391, 0.9188], ["O", 0.0124, 0.6047, 0.6708], ["O", 0.1433, 0.5146, 0.8481], ["Sc", 0.6522, 0.0394, 0.9964], ["Sc", 0.3988, 0.7071, 0.7249], ["Zr", 0.8191, 0.8356, 0.0776], ["Sc", 0.8398, 0.2541, 0.9072], ["Sc", 0.0596, 0.7805, 0.6587], ["Sc", 0.461, 0.2678, 0.3564], ["O", 0.2358, 0.694, 0.0331], ["O", 0.4342, 0.8715, 0.5658], ["O", 0.0424, 0.3914, 0.5841], ["O", 0.7625, 0.7178, 0.2141], ["Sc", 0.8138, 0.3367, 0.3875], ["O", 0.9214, 0.3576, 0.785], ["O", 0.4903, 0.3473, 0.1933], ["Sc", 0.5755, 0.7642, 0.5227], ["O", 0.4951, 0.6276, 0.5911], ["O", 0.8266, 0.2813, 0.5782], ["O", 0.4401, 0.0964, 0.2832], ["O", 0.6541, 0.2369, 0.4017], ["Sc", 0.9856, 0.5856, 0.8808], ["O", 0.447, 0.1782, 0.5155], ["O", 0.0975, 0.1138, 0.2818], ["O", 0.2134, 0.8886, 0.177], ["O", 0.951, 0.6439, 0.3914], ["Zr", 0.4523, 0.4567, 0.5887], ["O", 0.0884, 0.8428, 0.4864], ["O", 0.9951, 0.7537, 0.136], ["Zr", 0.3067, 0.3536, 0.1392], ["O", 0.2309, 0.7027, 0.6249], ["O", 0.4098, 0.8281, 0.3327], ["O", 0.0939, 0.9504, 0.7062], ["O", 0.2595, 0.9924, 0.4265], ["O", 0.6201, 0.8584, 0.0801], ["O", 0.9265, 0.0664, 0.5426]]}, "structure_after_r2scan": {"lattice_angstrom": [[11.279, -0.034, -0.026], [-0.034, 11.145, -0.18], [-0.026, -0.18, 11.233]], "sites_fractional": [["O", 0.9218, 0.1235, 0.8037], ["Zr", 0.5065, 0.9664, 0.7369], ["O", 0.3762, 0.0908, 0.7136], ["O", 0.8465, 0.2048, 0.2635], ["Sc", 0.2908, 0.2145, 0.6303], ["Sc", 0.1707, 0.5125, 0.6637], ["Sc", 0.5906, 0.8151, 0.254], ["Sc", 0.6076, 0.3136, 0.0456], ["Sc", 0.792, 0.9447, 0.5715], ["Sc", 0.6864, 0.1043, 0.274], ["O", 0.1271, 0.363, 0.0846], ["O", 0.7561, 0.6869, 0.9727], ["O", 0.7518, 0.7795, 0.4999], ["O", 0.8182, 0.5869, 0.7726], ["O", 0.264, 0.1722, 0.0842], ["O", 0.5206, 0.9985, 0.9027], ["O", 0.447, 0.6588, 0.8891], ["Sc", 0.7772, 0.5473, 0.097], ["O", 0.6216, 0.9569, 0.3761], ["O", 0.6034, 0.5158, 0.075], ["O", 0.2039, 0.7024, 0.3359], ["O", 0.6494, 0.0429, 0.6314], ["O", 0.3426, 0.5246, 0.7312], ["Sc", 0.2651, 0.0796, 0.2352], ["O", 0.7832, 0.9923, 0.1669], ["O", 0.2817, 0.2798, 0.31], ["O", 0.0026, 0.3723, 0.3266], ["O", 0.3498, 0.8691, 0.7874], ["O", 0.1357, 0.1753, 0.5413], ["O", 0.9689, 0.2021, 0.0449], ["O", 0.7856, 0.9123, 0.9101], ["O", 0.1441, 0.0056, 0.9374], ["Sc", 0.5704, 0.6876, 0.0048], ["Zr", 0.0371, 0.7648, 0.31], ["Zr", 0.7776, 0.628, 0.3815], ["Zr", 0.1213, 0.8401, 0.0252], ["O", 0.3606, 0.3921, 0.9757], ["O", 0.9696, 0.9357, 0.3164], ["O", 0.9675, 0.9503, 0.0435], ["Zr", 0.9584, 0.3645, 0.1489], ["O", 0.7846, 0.359, 0.054], ["Sc", 0.1389, 0.309, 0.4149], ["Zr", 0.9891, 0.2137, 0.6634], ["O", 0.3295, 0.5337, 0.2058], ["O", 0.9466, 0.5152, 0.0428], ["O", 0.2753, 0.3811, 0.5562], ["O", 0.5953, 0.6607, 0.362], ["Sc", 0.4487, 0.0058, 0.4322], ["Sc", 0.959, 0.9561, 0.8457], ["O", 0.6031, 0.8001, 0.7168], ["Zr", 0.3129, 0.725, 0.1966], ["Sc", 0.6381, 0.2201, 0.58], ["Sc", 0.2763, 0.8073, 0.4738], ["O", 0.5668, 0.3594, 0.6589], ["O", 0.4817, 0.4415, 0.4078], ["Sc", 0.1371, 0.2012, 0.9658], ["Zr", 0.0758, 0.0181, 0.4494], ["O", 0.6146, 0.1572, 0.1284], ["Sc", 0.2377, 0.0035, 0.7884], ["O", 0.4837, 0.6943, 0.1582], ["O", 0.7769, 0.4946, 0.5001], ["Sc", 0.5065, 0.5251, 0.2447], ["Zr", 0.8782, 0.4694, 0.6462], ["O", 0.0259, 0.7671, 0.8723], ["O", 0.6771, 0.2003, 0.9117], ["O", 0.7948, 0.4734, 0.2638], ["Sc", 0.9486, 0.072, 0.189], ["Sc", 0.7594, 0.7578, 0.7943], ["O", 0.1646, 0.2028, 0.7771], ["O", 0.8781, 0.8549, 0.6978], ["Sc", 0.3058, 0.5433, 0.9141], ["O", 0.0115, 0.6008, 0.668], ["O", 0.1413, 0.5159, 0.8426], ["Sc", 0.6547, 0.0323, 0.9991], ["Sc", 0.3962, 0.707, 0.7234], ["Zr", 0.8239, 0.8341, 0.0791], ["Sc", 0.8412, 0.2534, 0.9096], ["Sc", 0.058, 0.7762, 0.6554], ["Sc", 0.4632, 0.2668, 0.3498], ["O", 0.2374, 0.6965, 0.0297], ["O", 0.435, 0.8738, 0.5648], ["O", 0.0403, 0.3827, 0.5877], ["O", 0.7657, 0.717, 0.2142], ["Sc", 0.8163, 0.3376, 0.3905], ["O", 0.9176, 0.3593, 0.7881], ["O", 0.485, 0.3471, 0.187], ["Sc", 0.5732, 0.7639, 0.5198], ["O", 0.4868, 0.63, 0.5839], ["O", 0.8247, 0.2813, 0.5777], ["O", 0.4356, 0.0923, 0.2817], ["O", 0.6535, 0.2417, 0.3994], ["Sc", 0.984, 0.583, 0.8784], ["O", 0.4479, 0.1834, 0.5131], ["O", 0.0956, 0.1291, 0.303], ["O", 0.2173, 0.8961, 0.1739], ["O", 0.951, 0.6487, 0.3935], ["Zr", 0.4481, 0.4567, 0.5826], ["O", 0.0886, 0.8383, 0.4866], ["O", 0.9981, 0.7519, 0.1325], ["Zr", 0.3012, 0.3584, 0.1369], ["O", 0.229, 0.7013, 0.6221], ["O", 0.4125, 0.8258, 0.3352], ["O", 0.0959, 0.9482, 0.7039], ["O", 0.259, 0.9891, 0.4285], ["O", 0.6241, 0.8565, 0.081], ["O", 0.927, 0.0639, 0.5477]]}, "run_times": ["r²SCAN and HSE06 on the channel's crystal in our DFT code (8 atoms): 8 s on 16 vCPUs (Intel Xeon).", "melt, quench and vibrations of the glass with PET-MAD, 6 runs (106 atoms): 1,448 to 1,593 s each on 4 vCPUs (AMD EPYC, Intel Xeon).", "r²SCAN relaxation of the glass in our DFT code, 6 runs (106 atoms): 140 to 406 s each on 16 vCPUs (AMD EPYC, Intel Xeon).", "levels of the glass in our DFT code, once with HSE06 and twice with dielectric-dependent PBE0, 6 runs (106 atoms): 230 to 471 s each on 16 vCPUs (AMD EPYC, Intel Xeon).", "melt and quench of the insulator on the channel with PET-MAD, 10 runs (278 atoms): 584 to 1,831 s each on 16 vCPUs (AMD EPYC, Intel Xeon).", "r²SCAN relaxation of the stack in our DFT code, 10 runs (374 atoms): 157 to 409 s each on 16 vCPUs (AMD EPYC)."]}